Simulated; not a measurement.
{"formula": "ZrAg3", "space_group": "Pmmn", "property": "plasma frequency and Fermi velocity", "method": {"name": "r²SCAN", "program": "The DFT code and BoltzTraP2 26.3.1", "known_error": "In our tests on 28 metals, its plasma frequencies missed the measured ones by 13% in the median and were mostly too high, most of all in the magnets Fe and FeSn, at 1.7 and 2.6 times the measured."}, "notes": ["BoltzTraP2 interpolated the bands from 1600 irreducible k-points. The sums over the Fermi surface are at 300 K, without spin–orbit coupling. The plasma frequency is Drude's, unscreened. All electrons are taken to have one mean free path λ, which isn't calculated. Correlations that make electrons heavier are left out."], "values": {"plasma_frequency_eV": 3.73, "rms_fermi_velocity_1e5_m_per_s": 3.85, "resistivity_times_mean_free_path_1e-16_ohm_m2": 14.5, "lowest_plasma_frequency_eV": 3.22, "highest_plasma_frequency_eV": 4.57, "resistivity_times_mean_free_path_along_best_axis_1e-16_ohm_m2": 9.6, "resistivity_times_mean_free_path_along_worst_axis_1e-16_ohm_m2": 19.6}, "structure": {"origin_choice": 2, "cell": {"a": 4.844, "b": 6.093, "c": 4.951}, "sites": [["Zr", "2a", 0.25, 0.25, 0.1603], ["Ag", "2b", 0.25, 0.75, 0.1743], ["Ag", "4e", 0.25, 0.5037, 0.6662]], "relaxed_in": "r²SCAN", "starting_structure": "a calculated one from the Open Quantum Materials Database"}, "ground_state": {"method": "r²SCAN", "program": "dft", "energy_above_hull_meV_per_atom": 36, "magnetic_order": "none"}, "notes_on_the_results": {"notes": ["The plasma frequency is 4.57 eV along b, 3.23 along c and 3.22 along a, with a root mean square of 3.73. On their own k-mesh, these sums have 0.66 states per eV and atom at the Fermi level.", "The resistivity times λ is 9.60 × 10⁻¹⁶ Ω m² along b, 19.3 along a and 19.6 along c, with a harmonic mean of 14.5."]}, "run_times": {"this_property": ["r²SCAN single point with band energies (8 atoms, 300 k-points, bands at 96 k-points): 18 s on 4 vCPUs (AMD EPYC).", "r²SCAN single point with band energies, 7 runs (8 atoms, 300 k-points): from 6 s (bands at 240 k-points) to 18 s (bands at 800 k-points) on 16 vCPUs (AMD EPYC), summing to 1.7 min.", "BoltzTraP2, band interpolation and Boltzmann transport, 4 runs (8 atoms, 6 bands): from 4 s (96 irreducible k-points) to 14 s (1,600 irreducible k-points) on 4 vCPUs (AMD EPYC), summing to 28 s.", "Together these used 30 vCPU-minutes."]}}